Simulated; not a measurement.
{"material": "amorphous Si₆₁Ba₃₉ oxide", "nominal_atomic_percent": {"Ba": 14.94, "O": 61.69, "Si": 23.37}, "how_its_cells_were_made": "The learned potential PET-MAD-S 1.6 cooled 6 melts of about 100 atoms (starting temperature 3900 to 4500 K) at 86 to 98 K/ps, with its pressure corrected to DFT's, to 45% of their starting temperature, and then to 300 K in a few ps. VASP, in r²SCAN+rVV10 without spin, then relaxed each glass's atoms and volume at 0 K. Springs kept the hot anions from pairing. So fast a quench leaves more disorder than a real glass has, and the composition may really crystallise or unmix.", "cell": "Number 6 of 6. One cell's values scatter about the glass's.", "atoms_in_the_cell": {"Ba": 15, "O": 63, "Si": 24}, "structure": {"method": "A learned potential's quench, last relaxed in r²SCAN+rVV10 by our DFT code.", "cubic_cell_side_angstrom": 11.814, "positions_angstrom": {"Ba": [[2.65, 4.34, 11.74], [3.89, 8.52, 0.58], [5.92, 1.0, 3.58], [8.64, 4.04, 7.54], [10.53, 1.82, 10.29], [2.16, 0.71, 1.79], [9.07, 11.76, 6.8], [5.94, 5.69, 10.6], [10.02, 2.77, 3.03], [1.84, 5.28, 7.26], [4.61, 2.06, 7.63], [7.57, 8.15, 5.53], [0.2, 6.1, 3.26], [6.74, 9.97, 10.03], [2.79, 10.22, 8.86]], "O": [[0.65, 8.37, 11.45], [6.58, 5.98, 3.13], [2.13, 6.69, 5.02], [6.57, 0.64, 6.27], [0.25, 0.2, 6.24], [5.96, 1.18, 10.32], [11.31, 8.25, 4.7], [7.94, 5.32, 1.03], [4.76, 4.19, 3.37], [7.63, 10.22, 2.85], [7.11, 10.02, 7.2], [9.85, 3.42, 0.53], [4.61, 6.15, 8.11], [1.92, 10.16, 1.0], [0.72, 9.55, 6.6], [11.57, 4.08, 4.7], [4.84, 11.24, 7.9], [9.33, 0.05, 1.58], [4.64, 8.4, 9.68], [9.59, 6.94, 8.86], [8.6, 0.66, 4.02], [2.54, 3.36, 9.13], [1.24, 2.03, 11.1], [9.23, 5.33, 3.35], [3.88, 11.37, 3.35], [4.76, 7.2, 5.66], [8.25, 1.99, 9.13], [3.34, 6.29, 10.37], [0.67, 5.9, 0.58], [8.79, 5.08, 10.43], [6.19, 3.55, 9.08], [4.37, 4.63, 6.02], [3.36, 0.97, 9.87], [6.28, 8.73, 1.06], [5.27, 10.36, 5.36], [10.21, 7.02, 11.46], [7.68, 7.54, 10.53], [4.29, 2.21, 5.04], [9.83, 9.23, 6.59], [7.37, 3.16, 11.42], [10.65, 1.95, 7.52], [2.51, 7.74, 8.2], [2.73, 11.04, 5.77], [6.81, 5.82, 6.6], [4.04, 6.76, 3.17], [4.56, 10.96, 11.25], [2.36, 3.92, 4.39], [0.72, 1.92, 3.61], [4.79, 5.51, 1.06], [4.19, 1.67, 0.51], [9.17, 11.46, 10.7], [11.0, 4.81, 8.0], [0.24, 6.45, 9.72], [8.82, 9.49, 0.64], [1.16, 1.14, 8.54], [3.33, 8.95, 4.27], [0.76, 10.51, 4.1], [1.26, 2.57, 6.29], [11.55, 7.2, 7.16], [8.36, 7.67, 2.46], [11.76, 8.81, 2.19], [11.23, 10.64, 0.33], [10.06, 10.29, 3.63]], "Si": [[8.09, 6.04, 2.5], [0.33, 1.56, 7.17], [0.03, 6.85, 11.3], [9.61, 10.86, 0.27], [11.42, 9.47, 3.62], [8.58, 4.2, 0.02], [3.49, 7.37, 4.6], [11.24, 8.56, 6.35], [11.03, 6.32, 8.45], [7.69, 8.97, 1.7], [0.51, 9.52, 0.77], [4.54, 0.73, 11.08], [1.14, 10.81, 5.66], [9.02, 6.75, 10.39], [5.22, 5.94, 6.62], [8.9, 11.26, 3.04], [3.95, 3.71, 4.69], [3.81, 10.45, 4.63], [0.98, 3.05, 4.7], [5.07, 5.61, 2.61], [5.94, 11.04, 6.75], [2.05, 1.96, 9.72], [3.7, 7.21, 9.1], [6.96, 2.44, 9.97]]}}, "density": {"method": "The volume that VASP's r²SCAN+rVV10 gave after the learned potential's quench.", "known_error": "It was 4% from the measured density (root mean square) in 45 oxide glasses and dense films.", "g_per_cm3": 3.77}, "thermal_conductivity": {"method": "Calculated by the harmonic theory of Allen and Feldman, in r²SCAN+rVV10 without spin, by our plane-wave PAW DFT code. That relaxed the cell's atoms again at its volume, to 0.003 eV/Å, and found its force constants by perturbation theory, at 500 eV and Γ. They were interpolated to 4×4×4 wavevectors, with the long-ranged forces of the Born charges. A mode's diffusivity sums its couplings to the others by the heat flux, and we gave that sum's delta function a Gaussian's standard deviation of 1.2 meV, which is four spacings of the lower half of the modes. The modes have Bose–Einstein statistics, and the structure is frozen at every temperature. Anharmonicity, the long free paths of sound waves, any electrons' heat and a film's interfaces are left out.", "known_error": "It usually reads low, and it failed its check on films. For about 55 bulk oxide glasses at room temperature, it gave a median 0.8 of the measured value, and 0.65 to 1.1 for eight in ten. About a quarter of those were measured as diffusivities, which we multiplied by our own heat capacities. For 19 oxide and nitride films the median was 0.8 too, but that range was 0.5 to 1.6, and it predicted the changes between one laboratory's films no better than assuming none. In–Zn and In–Ga–Zn oxides read 0.45 to 0.75, and no oxide of Hf or Zr could be checked. Other temperatures are nearly unchecked, and the cold values can be much lower still, as Si₃N₄'s was at 100 K.", "cautions": ["Some of these results are doubtful; see the notes after them."], "at_300_k_w_per_m_k": 0.495, "along_x_y_and_z_at_300_k_w_per_m_k": [0.503, 0.493, 0.487], "by_temperature_w_per_m_k": {"100 K": 0.303, "150 K": 0.376, "200 K": 0.427, "250 K": 0.465, "300 K": 0.495, "400 K": 0.537, "500 K": 0.564, "600 K": 0.582}, "notes_on_the_results": {"cautions": ["In this cell, some interpolated modes away from Γ are imaginary, and are left out."]}}, "dielectric_response": {"method": "Perturbation theory in r²SCAN+rVV10 by our DFT code, on a shifted 2×2×2 mesh, with the ions' part from the harmonic modes at Γ. One soft mode can dominate that part in a cell.", "known_error": "These weren't themselves checked against measurements. In 356 oxide cells both constants were a median 2% above those of a method in VASP, whose static constant erred by about 25% against measured oxides. That one was 1.6 to 1.8 times too high for five of nine films with much La or Zr, and only 0.4 to 0.6 of the four highest measured constants, those of Nb₂O₅, SrTa₂O₆, LaLuO₃ and a bismuth borate.", "electronic_dielectric_constant": 2.65, "static_dielectric_constant": 10.2, "mean_born_charges_e": {"Ba": 2.6, "O": -1.79, "Si": 3.08}}, "run_times": ["r²SCAN+rVV10 relaxation, perturbation theory with a field and Allen–Feldman sums in our DFT code (102 atoms): 472 s on 16 vCPUs (AMD EPYC)."]}